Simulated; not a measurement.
{"material": "amorphous SiO₂/largely crystalline HfO₂ with an oxide layer of 50% Po and 50% Ta", "family": "dipole layers between amorphous silica and largely crystalline hafnia", "design": {"dopant": "Po", "codopant": "Ta", "share": 50}, "added_cations_1e14_per_cm2": {"Po": 3.63, "Ta": 3.63}, "method": "Learned potentials made this structure. NEP89 quenched the two films, and PET-MAD relaxed them, and then, with every mass set to 25 u, melted the middle of the stack at 5000 K, held it at 3200 K for 4.5 ps, cooled it to 1400 K in 9 ps and then to 100 K, and relaxed it. r²SCAN at 500 eV (PAW, Γ point, dipole correction) then relaxed it for up to 12 steps, towards 0.12 eV/Å. Atoms tagged 0 stayed where the potentials put them, and those tagged 2 moved as one body. The undoped stacks' and crystalline oxides' values were calculated beforehand in the DFT code, with the same PAW files. A threshold shift is the vacuum step of a blank, which is the same stack with a layer of HfO₂, less this stack's.", "check_against_measurements": "This method missed its check: for six elements, differences between mean shifts were 0.32 V off, where 0.25 was allowed and predicting no change gives 0.44. That supports a large change's direction, and not its size. The other quantities are unchecked. No measured shift was compared for Po.", "limits": "There is no silicon channel, gate metal or fixed charge, and the layer was put at the interface by hand. The potentials have no explicit long-range electrostatics. PET-MAD's energies favour large dipoles more than r²SCAN's do, so it probably exaggerates differences between layers. The slab's free faces can set its gap. The melt's height is fixed by an assumed volume for each oxide, which the added thickness mostly repeats.", "note": "This is one small glass. Its step scatters from glass to glass by 0.6 to 1.2 V, depending on the layer, so only the mean of many is a prediction. A state's shares are as the DFT code divides it among the atoms, and another division would give other shares.", "zero_of_the_shifts": "The blank only adds HfO₂ to HfO₂, which should shift nothing, yet its vacuum step lies 0.26 ± 0.05 V from that of the stack with no layer, for an unknown cause. So the zero of these shifts is unsure by about that much, and those from the blank were mostly more negative than the measured ones.", "threshold_shift_of_all_cells_V": {"mean": -0.796, "standard_error": 0.076, "cells": 125, "mean_from_the_stack_with_no_layer": -0.512}, "r2SCAN": {"vacuum_step_hafnia_less_silica_eV": -0.393, "slab_gap_eV": 3.286, "highest_filled_state_shares": {"Si": 0.0, "O": 0.95, "Hf": 0.04, "Po": 0.0, "Ta": 0.01}, "lowest_empty_state_shares": {"Si": 0.02, "O": 0.46, "Hf": 0.06, "Po": 0.44, "Ta": 0.02}, "threshold_shift_V": -1.386, "largest_force_left_eV_per_angstrom": 0.052, "dopants": {"Po": {"effective_coordination_number": 3.77, "oxygen_bond_angstrom": 2.082, "share_of_its_oxygens_on_Si": 0.33, "share_of_its_oxygens_on_Hf": 0.4}, "Ta": {"effective_coordination_number": 4.55, "oxygen_bond_angstrom": 1.91, "share_of_its_oxygens_on_Si": 0.26, "share_of_its_oxygens_on_Hf": 0.58}}, "Si_O_Si_bridges": 42, "oxygens_on_one_Si": 12, "O_O_bonds": 0}, "structure_from_the_learned_potentials": {"cell_angstrom": [10.5, 10.5, 30.0], "elements": "Si O O Si O O O O O O O O O O Si O O O O Si O Si O Si O O O Si O O Si O Si Si O O O O O Si O O Si Si Si Si Si O O O O O O Si Si O O O Si Si Si Si O O O O O O Si Si O O O O O Hf O O Hf Hf O O O Hf Hf O Hf O Hf O O Hf O O O O O O O O O O Hf Hf O Hf O Hf Hf Hf O O Hf O O O O O O O O Hf O O O O O O Hf O O Hf O Hf Hf O Hf O Hf Hf Hf O O O O O Po O Ta O Po O O O O Ta O O O Po O Ta Po O O O O O O Ta", "tags": "01100000110010110111111101010010011001101110101111100110110000110000011012222112121222122211122222122121112111112111221112112121122211112221212211111111111111111111111111", "positions_angstrom": [[5.218, 5.362, 8.121], [7.796, 5.027, 12.592], [8.313, 3.834, 9.498], [4.324, 3.213, 6.233], [1.137, 1.319, 6.048], [6.629, 0.207, 6.251], [0.399, 10.289, 8.203], [4.559, 6.758, 7.562], [3.363, 3.464, 10.127], [2.079, 1.993, 12.219], [2.836, 3.386, 5.591], [2.194, 7.564, 6.778], [0.979, 8.127, 9.9], [7.838, 1.337, 8.368], [1.996, 3.867, 9.258], [9.998, 5.976, 10.152], [4.456, 1.588, 6.361], [9.183, 9.426, 10.028], [6.809, 7.836, 12.262], [8.794, 1.368, 13.521], [5.306, 5.192, 9.725], [4.269, 9.972, 9.577], [3.156, 0.448, 10.29], [0.905, 4.5, 15.601], [0.028, 6.51, 5.63], [8.967, 0.02, 12.559], [10.154, 7.907, 7.784], [1.058, 6.534, 10.253], [5.563, 3.87, 5.356], [4.366, 4.037, 7.655], [1.313, 2.419, 13.605], [4.326, 9.26, 6.41], [7.028, 4.199, 6.058], [9.68, 4.647, 9.221], [1.87, 9.435, 18.926], [3.38, 8.829, 8.774], [7.637, 2.713, 6.267], [5.312, 9.467, 10.722], [3.363, 7.824, 14.587], [1.472, 2.885, 6.327], [5.471, 3.785, 12.005], [5.432, 9.819, 13.412], [5.435, 8.748, 12.203], [0.607, 7.782, 6.46], [6.815, 3.78, 13.003], [0.201, 0.11, 6.581], [9.402, 0.239, 11.001], [1.427, 3.986, 14.111], [10.237, 2.113, 13.468], [7.663, 2.397, 12.954], [4.144, 7.759, 12.198], [1.792, 2.91, 7.919], [9.182, 0.542, 6.27], [4.99, 3.735, 10.435], [7.634, 2.352, 9.596], [9.522, 5.233, 7.68], [6.036, 2.613, 9.829], [0.414, 3.666, 9.729], [10.381, 8.952, 9.016], [7.81, 1.194, 6.766], [5.103, 0.162, 6.803], [3.623, 8.076, 7.349], [1.984, 5.554, 9.281], [8.514, 1.529, 10.66], [5.194, 0.178, 8.41], [0.514, 9.245, 5.746], [6.644, 5.122, 7.353], [0.252, 3.848, 5.854], [9.777, 5.136, 6.092], [1.998, 0.568, 11.424], [2.128, 1.596, 14.711], [8.309, 4.967, 5.371], [0.09, 1.808, 20.436], [5.335, 8.494, 22.819], [5.336, 5.775, 22.634], [1.838, 7.03, 24.216], [1.837, 5.776, 22.634], [7.671, 0.809, 19.487], [8.973, 5.643, 20.312], [5.333, 1.774, 24.208], [3.519, 9.788, 20.976], [3.583, 0.481, 24.572], [9.149, 9.738, 18.367], [7.084, 9.612, 23.105], [0.085, 4.367, 23.122], [1.832, 3.249, 22.826], [3.808, 8.7, 19.259], [7.081, 2.922, 24.642], [8.832, 1.774, 24.21], [8.834, 3.253, 22.829], [9.324, 2.071, 17.647], [5.25, 6.265, 17.362], [4.823, 4.993, 18.775], [7.084, 8.176, 24.638], [1.828, 0.526, 22.621], [8.839, 5.781, 22.64], [8.831, 0.527, 22.621], [1.837, 8.496, 22.818], [0.207, 9.685, 20.955], [0.082, 2.921, 24.644], [5.333, 0.524, 22.62], [1.804, 1.745, 18.647], [3.584, 4.364, 23.115], [1.812, 0.556, 20.438], [0.428, 6.831, 20.046], [5.23, 5.926, 20.536], [3.586, 8.178, 24.637], [1.911, 5.625, 20.552], [5.496, 0.965, 20.522], [2.01, 1.223, 16.657], [3.401, 7.051, 20.387], [1.878, 4.36, 19.02], [5.336, 7.028, 24.217], [6.297, 3.966, 14.505], [10.177, 7.595, 17.198], [3.7, 4.515, 20.985], [7.081, 0.48, 24.577], [3.588, 5.733, 24.589], [3.641, 2.625, 16.995], [0.304, 0.101, 16.439], [3.488, 1.767, 20.574], [3.586, 9.613, 23.101], [7.077, 5.222, 20.875], [0.135, 4.563, 21.015], [7.086, 5.733, 24.595], [7.234, 6.46, 17.213], [8.836, 8.499, 22.827], [3.382, 10.276, 16.42], [0.134, 3.228, 18.797], [5.335, 3.248, 22.823], [0.093, 5.734, 24.598], [1.831, 1.774, 24.209], [6.845, 9.639, 21.031], [7.216, 9.186, 19.142], [3.703, 3.139, 19.053], [5.704, 7.51, 19.241], [0.086, 9.615, 23.103], [0.08, 0.48, 24.578], [8.838, 7.031, 24.223], [10.468, 8.585, 19.309], [7.084, 4.367, 23.12], [0.88, 7.801, 14.152], [3.582, 2.922, 24.638], [0.09, 8.177, 24.636], [5.256, 10.062, 18.954], [5.61, 1.48, 15.346], [1.914, 7.836, 16.052], [8.534, 7.608, 19.703], [8.559, 1.804, 20.742], [8.744, 3.458, 19.866], [5.346, 10.032, 15.613], [8.184, 7.061, 14.914], [9.534, 5.144, 18.254], [4.61, 5.044, 16.04], [1.634, 6.569, 11.769], [9.033, 6.231, 16.735], [7.171, 10.005, 16.978], [2.135, 9.756, 12.404], [3.762, 7.635, 17.398], [4.423, 3.247, 15.128], [0.935, 3.274, 16.66], [8.994, 0.475, 16.843], [8.467, 6.916, 12.984], [5.493, 2.454, 19.232], [9.861, 5.04, 15.481], [6.95, 2.14, 21.555], [0.49, 0.521, 10.841], [1.821, 5.771, 16.073], [8.492, 0.868, 15.011], [2.363, 7.956, 12.908]]}, "structure_after_r2SCAN": {"cell_angstrom": [10.5, 10.5, 30.0], "elements": "Si O O Si O O O O O O O O O O Si O O O O Si O Si O Si O O O Si O O Si O Si Si O O O O O Si O O Si Si Si Si Si O O O O O O Si Si O O O Si Si Si Si O O O O O O Si Si O O O O O Hf O O Hf Hf O O O Hf Hf O Hf O Hf O O Hf O O O O O O O O O O Hf Hf O Hf O Hf Hf Hf O O Hf O O O O O O O O Hf O O O O O O Hf O O Hf O Hf Hf O Hf O Hf Hf Hf O O O O O Po O Ta O Po O O O O Ta O O O Po O Ta Po O O O O O O Ta", "tags": "01100000110010110111111101010010011001101110101111100110110000110000011012222112121222122211122222122121112111112111221112112121122211112221212211111111111111111111111111", "positions_angstrom": [[5.218, 5.362, 8.121], [7.433, 4.845, 12.718], [8.243, 3.837, 9.476], [4.324, 3.213, 6.233], [1.137, 1.319, 6.048], [6.629, 0.207, 6.251], [0.399, 10.289, 8.203], [4.559, 6.758, 7.562], [3.27, 3.459, 10.086], [1.724, 1.964, 12.094], [2.836, 3.386, 5.591], [2.194, 7.564, 6.778], [0.931, 8.101, 9.944], [7.838, 1.337, 8.368], [1.915, 3.866, 9.243], [9.908, 5.958, 10.139], [4.456, 1.588, 6.361], [9.047, 9.358, 9.873], [6.606, 7.675, 12.11], [8.333, 1.136, 13.347], [5.263, 5.17, 9.725], [4.211, 10.005, 9.573], [3.031, 0.459, 10.239], [0.282, 4.334, 15.437], [0.028, 6.51, 5.63], [8.582, -0.199, 12.383], [10.154, 7.907, 7.784], [0.973, 6.482, 10.218], [5.563, 3.87, 5.356], [4.366, 4.037, 7.655], [0.828, 2.278, 13.444], [4.326, 9.26, 6.41], [7.028, 4.199, 6.058], [9.617, 4.633, 9.21], [1.11, 9.125, 18.724], [3.38, 8.829, 8.774], [7.637, 2.713, 6.267], [5.183, 9.49, 10.763], [2.93, 7.654, 14.521], [1.472, 2.885, 6.327], [5.143, 3.706, 12.004], [5.274, 9.571, 13.472], [5.257, 8.619, 12.166], [0.607, 7.782, 6.46], [6.43, 3.592, 13.051], [0.201, 0.11, 6.581], [9.223, 0.115, 10.918], [0.872, 3.83, 13.963], [9.776, 1.887, 13.293], [7.217, 2.191, 12.807], [3.941, 7.671, 12.118], [1.792, 2.91, 7.919], [9.182, 0.542, 6.27], [4.88, 3.712, 10.405], [7.588, 2.349, 9.598], [9.522, 5.233, 7.68], [5.992, 2.614, 9.847], [0.343, 3.641, 9.712], [10.381, 8.952, 9.016], [7.81, 1.194, 6.766], [5.103, 0.162, 6.803], [3.623, 8.076, 7.349], [1.883, 5.543, 9.198], [8.515, 1.534, 10.633], [5.194, 0.178, 8.41], [0.514, 9.245, 5.746], [6.644, 5.122, 7.353], [0.252, 3.848, 5.854], [9.777, 5.136, 6.092], [1.851, 0.5, 11.372], [1.606, 1.409, 14.534], [8.309, 4.967, 5.371], [-0.68, 1.531, 20.202], [4.531, 8.205, 22.595], [4.532, 5.486, 22.41], [1.034, 6.74, 23.992], [1.034, 5.487, 22.41], [6.937, 0.503, 19.239], [8.181, 5.337, 20.112], [4.529, 1.485, 23.984], [2.784, 9.531, 20.735], [2.779, 0.192, 24.348], [8.423, 9.435, 18.154], [6.28, 9.323, 22.88], [-0.718, 4.078, 22.898], [1.028, 2.96, 22.602], [3.054, 8.414, 19.063], [6.278, 2.632, 24.418], [8.028, 1.485, 23.986], [8.031, 2.963, 22.605], [8.641, 1.77, 17.428], [4.545, 5.991, 17.161], [4.091, 4.695, 18.541], [6.28, 7.887, 24.414], [1.024, 0.236, 22.397], [8.035, 5.491, 22.416], [8.028, 0.238, 22.397], [1.033, 8.207, 22.594], [-0.574, 9.422, 20.735], [-0.721, 2.632, 24.419], [4.529, 0.234, 22.396], [1.086, 1.488, 18.435], [2.781, 4.075, 22.89], [1.026, 0.29, 20.226], [-0.389, 6.553, 19.933], [4.445, 5.63, 20.322], [2.783, 7.888, 24.413], [1.117, 5.348, 20.344], [4.689, 0.648, 20.295], [1.333, 0.98, 16.459], [2.617, 6.762, 20.16], [1.113, 4.108, 18.796], [4.532, 6.739, 23.993], [5.839, 3.619, 14.534], [9.585, 7.318, 17.074], [2.914, 4.227, 20.747], [6.278, 0.19, 24.353], [2.784, 5.443, 24.365], [2.936, 2.424, 16.765], [-0.342, -0.204, 16.238], [2.698, 1.505, 20.396], [2.782, 9.323, 22.876], [6.283, 4.922, 20.658], [-0.646, 4.246, 20.775], [6.282, 5.444, 24.37], [6.528, 6.23, 16.968], [8.032, 8.21, 22.602], [2.564, 9.942, 16.266], [-0.619, 2.979, 18.6], [4.532, 2.959, 22.599], [-0.711, 5.444, 24.374], [1.028, 1.485, 23.985], [6.049, 9.344, 20.794], [6.475, 8.886, 18.935], [2.935, 2.868, 18.87], [4.947, 7.207, 19.038], [-0.717, 9.325, 22.878], [-0.724, 0.19, 24.354], [8.034, 6.742, 23.999], [9.729, 8.284, 19.121], [6.281, 4.077, 22.896], [0.49, 7.781, 13.832], [2.779, 2.633, 24.414], [-0.714, 7.888, 24.412], [4.52, 9.748, 18.669], [4.979, 1.214, 15.319], [1.318, 7.69, 15.865], [7.758, 7.298, 19.454], [7.769, 1.512, 20.517], [7.955, 3.168, 19.63], [4.728, 9.773, 15.536], [7.724, 7.05, 14.823], [8.81, 4.862, 18.049], [3.948, 4.829, 15.76], [1.552, 6.396, 11.714], [8.37, 6.025, 16.567], [6.501, 9.685, 16.702], [2.108, 9.75, 12.387], [3.026, 7.343, 17.215], [3.871, 2.979, 14.971], [0.221, 3.071, 16.448], [8.355, 0.172, 16.637], [8.158, 6.719, 12.96], [4.694, 2.1, 18.973], [9.239, 4.902, 15.264], [6.142, 1.83, 21.294], [0.34, 0.262, 10.828], [1.179, 5.62, 15.881], [7.934, 0.607, 14.798], [2.134, 7.891, 12.802]]}, "run_times": ["melt and quench of 2 cells with the learned potential PET-MAD, 64 runs (170 atoms): 2,126 to 9,686 s each on 4 vCPUs (AMD EPYC, Intel Xeon).", "r²SCAN relaxation, 126 runs (170 atoms): 477 to 2,727 s each on 16 vCPUs (AMD EPYC, Intel Xeon).", "HSE06 single point, 4 runs (170 atoms): 732 to 1,342 s each on 16 vCPUs (AMD EPYC, Intel Xeon)."]}